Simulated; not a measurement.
{"formula": "La2Ir2O7", "space_group": "Fd-3m", "property": "pair of antisites", "of": {"defect": "Ir and La on each other's sites", "charge": 0}, "method": {"name": "r²SCAN supercell, relaxed in a fixed cell", "program": "dft", "known_error": "It wasn't checked against measurement; in our tests larger cells changed it by up to 0.52 eV, and may change it by more where the two atoms aren't neighbours or leave their sites."}, "notes": ["The values leave out spin–orbit coupling.", "The remaining notes are on the crystal's structure and ground state.", "Without a U, r²SCAN can turn an insulating oxide or halide with moments into a metal.", "r²SCAN can give a metal moments that are too large, or that the real one lacks, and can choose the wrong order."], "caution": "The crystal's structure or ground state is in some doubt; see the notes after the results.", "structure": {"origin_choice": 2, "cell": {"a": 10.495}, "sites": [["La", "16c", 0, 0, 0], ["Ir", "16d", 0.5, 0.5, 0.5], ["O", "8a", 0.125, 0.125, 0.125], ["O", "48f", 0.4214, 0.125, 0.125]], "relaxed_in": "r²SCAN", "starting_structure": "a calculated one from the Alexandria database"}, "values": {"energy_to_exchange_two_nearby_atoms_eV": null}, "ground_state": {"method": "r²SCAN", "program": "dft", "energy_above_hull_meV_per_atom": 22, "magnetic_order": "antiferromagnetic", "kind_of_order_is_decided_in_this_method": false}, "notes_on_the_results": {"notes": ["Its energy isn't settled. It changes the moments of atoms over 5.2 Å away by up to 0.5 μB, so the supercell has left the crystal's magnetic state. In a supercell of 88 atoms that repeats every 10.5 Å, the calculation gave 2.87 eV for the exchange of Ir–La (3.71 Å). The cell's net moment changed by 2.11 μB. A lone swap's energy in this crystal may be very different, so nothing here counts as a value. A learned potential (PET-OMat) gave DFT its first guess.", "The remaining notes are on the crystal's structure and ground state.", "The magnetic order is undecided, since the lowest states are too close to rank with confidence.", "The moments vanish in a run with spin–orbit coupling, so the magnetic order that is given may exist only without it."]}, "run_times": {"this_property": ["The learned potential PET-OMat, relaxations of a supercell with an antisite pair (88 atoms, 1 defect position): 79 s on 16 vCPUs (AMD EPYC).", "r²SCAN relaxation in a fixed cell, 2 runs (88 atoms, 3×3×3 k-mesh, spin-polarised, 5 steps): 6.2 to 8.0 min each on 16 vCPUs (AMD EPYC).", "r²SCAN single point, 2 runs (88 atoms, 3×3×3 k-mesh, spin-polarised): 2.9 to 4.5 min each on 16 vCPUs.", "r²SCAN single point, 2 runs (44 atoms, spin-polarised): 87 s (54 k-points) and 5.5 min (256 k-points) on 4 vCPUs (AMD EPYC).", "r²SCAN single point (88 atoms, 128 k-points, spin-polarised): 10 min on 32 vCPUs (AMD EPYC).", "Together these used 12 vCPU-hours.", "Its runs, timed or not, include those on the perfect crystal."]}}